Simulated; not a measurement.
{"step": "Nb(CH3)2Cl2* → Nb(CH3)2Cl* + Cl*", "face": "NbSi₂(10-12)", "about": "Part of a network of reactions for the thermal atomic layer deposition of NbSi2 on itself. The slab was cut from the crystal at rev-vdW-DF2's lattice (a = 4.810, c = 6.607 Å), and is 7.6 Å thick, with its lowest 52% of atoms held and Si outermost. In rev-vdW-DF2 it had the lowest surface energy, by only 1 to 3%, of 24 endings of 6 low-index faces that aren't polar, each in its smallest cell, at chemical potentials midway between those of the film's equilibria with its two neighbouring solids. In rev-vdW-DF2's tests of this slab with Cl, CO and an adatom, a finer k-mesh than the energies' moved an energy of adsorption by up to 0.006 eV (0.5%), a wider cell (where the site was the same) by 0.01 eV (1.0%), and more held layers by 0.03 eV (2.5%), where the percentages are of those energies' mean size.", "method": "Plane-wave PAW DFT in our DFT code. rev-vdW-DF2 made the structures and vibrations, from starts that learned potentials proposed, and r²SCAN+rVV10, optB88-vdW and RPBE are single points on those structures. optB88-vdW is close kin to rev-vdW-DF2, so their agreement shows little, and RPBE has no dispersion, so it binds large fragments too weakly. A star marks what is adsorbed. Each fragment is alone in its cell on a clean face, where a film that grows is crowded and rough. Energies are electronic, with no zero-point energy unless they say so. The slab is Nb27Si60, with its lowest 45 atoms held, in a cell of 1.53 nm² by 25 Å, with a dipole correction. Its k-mesh is 2×2 shifted for structures and 3×3 shifted for energies, which are extrapolated from a Gaussian smearing of 0.2 eV. Each energy had a search for lower electronic states. rev-vdW-DF2's also tested for a magnet, and the other methods have spin only where it found one. Wavenumbers are with the slab held still, so by the reduced mass the stretch of a bond to one of its atoms is too low, by up to about half where that atom is much the lighter. Reactants and products are each at their lowest found, and apart, from runs that aren't among those timed here. Atoms count as bonded within 1.22 times the sum of their covalent radii plus 0.1 Å, and hollows of different stacking aren't told apart.", "search": "The learned potential PET-MAD began 18 scans and 40 guesses with the bonds half made, and refined the lowest, which it also tried at 24 other places. Another learned potential climbed from 32 copies of the lowest tops. A second search began from a low pose of Nb(CH3)2Cl2* that DFT had relaxed, and DFT also tried pulling that apart. DFT tried 4 of the lowest paths, and a lower one may exist. Moves between sites and conformers are taken to be faster than the step. One calculator jumped between all these structures, which is the likely cause of any warning on its trajectory's energy.", "known_errors": ["Against 15 barriers of small molecules on Ru, Rh, Ir and NiAl, derived from measurements (three are those of functionals that match molecular beams, one of them RPBE), the mean absolute error was 0.41 eV (46% of the mean size) in rev-vdW-DF2, 0.50 (55%) in r²SCAN+rVV10, 0.35 (39%) in optB88-vdW and 0.16 (18%) in RPBE. On average rev-vdW-DF2 put the 7 from the gas 0.56 eV (77%) too low, the 5 splittings on the surface 0.29 eV (31%) too low and the 3 recombinations 0.28 eV (22%) too high. In rev-vdW-DF2, 29 differences between them of over 0.2 eV (0.87 on average) were 58% off, and 86% had the right sign. So rev-vdW-DF2 missed our pass mark (0.2 eV and 25%, with differences under 50% off and 85% right in sign). RPBE met it. Trends between faces are barely tested. No measured case had a halogen, a precursor or a large ligand, or was on Mo or a silicide.", "In all 26 whole reactions that were checked against tabulated enthalpies (of metal halides, carbonyls and RuO₄), all four methods put the way from the gaseous precursor to the film too far uphill, by a mean 1.6 to 1.9 eV a molecule (47% to 57% of the mean size). Their spread doesn't show this error, and how it's shared among the steps is unknown.", "A random 162 steps were searched again on PET-MAD alone, about three times as hard and from another seed. In rev-vdW-DF2 its top was over 0.1 eV lower (about 14% of a typical barrier) in 24, and that much higher in 11. Only 10 of the lower ones were converged saddles that lead to the products, and those were at most 0.5 eV lower.", "As a test of the program alone, VASP made r²SCAN+rVV10 single points on the same structures for 1099 steps of smaller fragments without spin. Its barriers differed from our DFT code's by a mean 0.004 eV (0.6% of their mean size), and by at most 0.03."], "outcome": "The top is a saddle that was converged on DFT's forces, with a negative curvature along its mode. DFT relaxations from its two sides gave the structures before and after it. Those could stop at 0.05 eV/Å, so either may be a shelf and no true minimum.", "top_above_the_reactants_eV": {"r²SCAN+rVV10": 0.79, "optB88-vdW": 0.75, "RPBE": 0.64}, "reaction_energy_eV": {"rev-vdW-DF2": -0.37, "r²SCAN+rVV10": -0.63, "optB88-vdW": -0.33, "RPBE": -0.68, "range": "0.35 eV, 70% of their mean size (0.30 eV without RPBE)", "signs": "agree"}, "rates": {"about": "By transition-state theory, at kT/h over the highest in free energy of the top and the two sides, with no tunnelling, diffusion or count of equivalent paths. Where two fragments meet, a constant is per site, and is to be multiplied by both coverages. The adsorbate's atoms vibrate harmonically on a rigid slab, with imaginary modes and those under 50 cm⁻¹ raised to that, which understates the entropy of what is loosely bound.", "°C": [200, 300, 400], "forward": {"rev-vdW-DF2_zero_point_change_to_the_top_eV": -0.02, "rev-vdW-DF2_prefactor_over_the_top_at_300_°C_per_s": "5.7e+12", "log10_rate_constant_per_s": {"rev-vdW-DF2": [5.1, 6.4, 7.4], "r²SCAN+rVV10": [4.5, 6.0, 7.0], "optB88-vdW": [4.9, 6.3, 7.3], "RPBE": [6.1, 7.3, 8.1], "range": [1.6, 1.3, 1.1], "range_without_RPBE": [0.6, 0.4, 0.4]}}, "backward": {"rev-vdW-DF2_zero_point_change_to_the_top_eV": 0.03, "rev-vdW-DF2_prefactor_over_the_top_at_300_°C_per_s": "2.1e+12", "log10_rate_constant_per_s": {"rev-vdW-DF2": [0.2, 2.3, 3.8], "r²SCAN+rVV10": [-3.1, -0.4, 1.5], "optB88-vdW": [0.4, 2.5, 3.9], "RPBE": [-2.1, 0.4, 2.1], "range": [3.5, 2.9, 2.4], "range_without_RPBE": [3.5, 2.9, 2.4]}}}, "in_rev-vdW-DF2": {"apart": {"Nb(CH3)2Cl2*": "Nb to 3 Nb and 3 Si; C to 1 Si; Cl to 1 Nb; Cl to 2 Nb", "Nb(CH3)2Cl*": "Nb to 2 Nb and 4 Si; C to 1 Nb; Cl to 1 Nb", "Cl*": "Cl to 1 Nb and 1 Si"}, "along_the_path": {"before": {"eV_against_the_top_on_the_structures_mesh": -0.1, "parting_Nb1–Cl11_Å": 2.54, "bonded": "Nb to 2 Nb and 3 Si; C to 1 Si; Cl to 1 Nb (×2)"}, "top": {"eV_against_the_top_on_the_structures_mesh": 0.0, "parting_Nb1–Cl11_Å": 2.94, "bonded": "Nb to 2 Nb and 3 Si; C to 1 Si; Cl to 1 Nb; Cl to 1 Nb and 1 Si"}, "after": {"eV_against_the_top_on_the_structures_mesh": -0.14, "parting_Nb1–Cl11_Å": 3.54, "bonded": "Nb to 2 Nb and 3 Si; C to 1 Si; Cl to 1 Nb; Cl to 1 Nb and 1 Si"}}, "at_the_top": {"bonds_to_the_slab_Å": {"Nb1–Si(s)": [2.51, 2.56, 3.09], "Nb1–Nb(s)": [2.96, 3.05], "C2–Si(s)": [1.97], "Cl10–Nb(s)": [2.56], "Cl11–Nb(s)": [2.6], "Cl11–Si(s)": [2.67]}, "own_bonds_Å": {"Nb1–C2": 2.49, "Nb1–H3": 2.24, "Nb1–C6": 2.23, "Nb1–Cl10": 2.46, "Nb1–Cl11": 2.94}, "bader_charge_e": -0.92, "bader_charges_e": {"Nb1": 1.27, "C2": -0.73, "C6": -0.37, "Cl10": -0.58, "Cl11": -0.61}, "work_function_eV": {"clean": 4.98, "with_it": 4.83}, "d_band_centre_of_the_bonded_atoms_when_clean_eV": 0.62, "largest_move_of_a_slab_atom_Å": 0.29, "wavenumbers_cm-1": "108i 77 92 94 108 122 143 158 189 219 228 252 279 314 373 453 460 576 641 707 720 1146 1227 1320 1374 1389 1411 2787 2895 2932 2992 3019 3040", "structure_Å": "Nb1 0.00 0.00 1.15; C2 -2.36 0.70 1.47; H3 -2.04 -0.19 2.06; H4 -2.32 1.60 2.10; H5 -3.42 0.46 1.24; C6 -0.07 0.33 3.36; H7 -0.90 0.98 3.67; H8 -0.24 -0.69 3.77; H9 0.86 0.71 3.79; Cl10 2.31 -0.46 1.85; Cl11 0.62 2.87 1.33; Si(s) -0.08 -0.53 -1.89; Nb(s) 0.72 1.93 -1.09; Nb(s) 2.15 -0.93 -0.66; Si(s) -1.78 1.02 -0.39; Si(s) -0.28 -2.29 0.17; Si(s) 1.64 4.49 -0.52"}}, "doubts": ["Some of these results are doubtful; see the notes after them."], "notes_on_the_results": {"doubts": ["Nb(CH3)2Cl2* moves an atom of the slab by 1.51 Å, so it doesn't simply lie on the face as that was cut.", "Nb(CH3)2Cl* moves distant atoms of the slab by up to 0.94 Å, so its energy may include a change of the face itself."]}, "run_times": ["a search for a fragment's poses with the learned potential PET-MAD (98 atoms): 1,159 s on 16 vCPUs (Intel Xeon).", "a search for a step's saddles with the learned potential PET-MAD, 2 runs (98 atoms): 718 to 2,290 s each on 16 vCPUs (AMD EPYC, Intel Xeon).", "rev-vdW-DF2 search for a saddle and its ends in our DFT code, with the learned potential PET-MAD choosing the steps, 4 runs (98 atoms): 290 to 5,260 s each on 16 vCPUs (AMD EPYC, Intel Xeon).", "rev-vdW-DF2 relaxation of a slab in our DFT code (87 atoms): 33 s on 16 vCPUs (AMD EPYC).", "rev-vdW-DF2 single point on a slab in our DFT code, with a search for lower electronic states, 3 runs (87 to 98 atoms): 16 to 204 s each on 16 vCPUs (AMD EPYC).", "r²SCAN+rVV10 single point on a slab in our DFT code, with a search for lower electronic states, 2 runs (87 to 98 atoms): 89 to 318 s each on 16 vCPUs (AMD EPYC, Intel Xeon).", "optB88-vdW single point on a slab in our DFT code, with a search for lower electronic states, 2 runs (87 to 98 atoms): 48 to 114 s each on 16 vCPUs (AMD EPYC).", "RPBE single point on a slab in our DFT code, with a search for lower electronic states, 2 runs (87 to 98 atoms): 24 to 51 s each on 16 vCPUs (AMD EPYC, Intel Xeon).", "searches for saddles and their ends with a learned potential, and not DFT (98 atoms): 9 s on one shared H100.", "rev-vdW-DF2 force constants of an adsorbate by finite differences in our DFT code, 2 runs (98 atoms): 400 to 1,245 s each on 16 vCPUs (AMD EPYC)."]}